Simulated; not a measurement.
{"formula": "Cs3Sb2Cl9", "space_group": "P-3m1", "property": "relaxed structure and ground state", "method": {"name": "PBEsol", "program": "VASP 6.6.1", "in_general": "The crystal is relaxed with density functional theory in VASP, a plane-wave PAW code, using PBEsol, a GGA functional, with spin. DFT starts from a learned potential's guess (PET-MAD or PET-OMat) where that lies near the starting structure, and from the starting structure too where the guess goes far. A few collinear magnetic orders are tried wherever a moment survives, and the relaxation keeps the starting symmetry unless such an order lowers it. All this is at 0 K, for perfectly ordered crystals, without zero-point energy, spin–orbit coupling, a Hubbard U or long-range dispersion forces. VASP gives the energies, forces and stresses, and our own optimiser moves the atoms and the cell, with the stress corrected for the finite cutoff."}, "values": {"volume_Å3_per_atom": 32.64, "density_g_per_cm3": 3.49, "formation_energy_eV_per_atom": -1.483, "band_gap_eV": 2.17, "least_direct_gap_eV": 2.25, "magnetic_order": "none"}, "structure": {"cell": {"a": 7.555, "c": 9.242}, "sites": [["Cs", "1a", 0, 0, 0], ["Cs", "2d", "1/3", "2/3", 0.3351], ["Sb", "2d", "1/3", "2/3", 0.8143], ["Cl", "3e", 0.5, 0, 0], ["Cl", "6i", 0.1735, 0.8265, 0.6641]], "relaxed_in": "PBEsol", "starting_structure": "a measured one from the Crystallography Open Database", "before_relaxation": {"space_group": "P321", "cell": {"a": 7.633, "c": 9.345}, "sites": [["Cs", "1a", 0, 0, 0], ["Cs", "2d", "1/3", "2/3", 0.3241], ["Sb", "2d", "1/3", "2/3", 0.8139], ["Cl", "3e", 0.4706, 0, 0], ["Cl", "6g", 0.1517, 0.7947, 0.6781]]}}, "measured": ["The calculation began from the structure of COD 8104220 (Zeitschrift für Kristallographie 134, 142, 1971)."], "notes_on_the_results": {"notes": ["Relaxed Cs₃Sb₂Cl₉: space group P-3m1, 14 atoms in the primitive cell, 32.64 Å³ per atom, 3.49 g/cm³", "The crystal began in space group P321 with 14 atoms in the primitive cell, and ended within 0.03 Å of this higher symmetry.", "Neighbours: Cs1 has 12 Cl (6 at 3.78 and 6 at 3.85 Å) [CsCl₁₂ cuboctahedron]. Cs2 has 12 Cl (3 at 3.69, 6 at 3.78 and 3 at 3.79 Å) [CsCl₁₂ cuboctahedron]. Sb has 6 Cl (3 at 2.51 and 3 at 2.78 Å). Cl1 has 2 Sb at 2.78 Å (180° apart) and 4 Cs (2 at 3.78 and 2 at 3.79 Å). Cl2 has 1 Sb at 2.51 Å and 4 Cs (1 at 3.69, 2 at 3.78 and 1 at 3.85 Å).", "DFT ends in this structure both from the starting structure and from a learned potential's guess.", "Formation energy: −1.483 eV per atom, from bcc Cs (space group Im-3m), rhombohedral Sb (space group R-3m) and Cl₂ molecules.", "Magnetism: no moments survive from a start with parallel spins.", "Band gap (PBEsol): 2.17 eV, indirect, from Γ to a point near k = (0, 0.17, 0.42). The least direct gap is 2.25 eV, at Γ. Here k is in the reciprocal axes of the conventional cell."]}, "run_times": {"this_calculation": ["VASP, PBEsol single point, 2 runs (14 atoms, 18 k-points, spin-polarised, light settings): 67 to 89 s each on 16 vCPUs.", "The learned potential PET-OMat, finite-difference Hessian to precondition DFT's relaxation, 3 runs (14 atoms): 10 to 13 s each on 4 vCPUs (AMD EPYC), summing to 34 s.", "VASP, PBEsol relaxation, 3 runs (14 atoms): from 3.1 min (9 k-points, 7 steps) to 4.7 min (18 k-points, 5 steps) on 16 vCPUs, summing to 11 min.", "VASP, PBEsol single point with band energies (14 atoms, 18 k-points, bands at 38 k-points): 3.3 min on 16 vCPUs (Intel Xeon).", "Together these used 4.6 vCPU-hours."]}}